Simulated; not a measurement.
{"formula": "Sc12Co6Cu", "space_group": "Im-3", "property": "relaxed structure and formation energy", "method": {"name": "r²SCAN", "program": "dft", "known_error": "On magnetic metals in our tests, it missed measured formation enthalpies by 0.08 eV per atom and volumes by 2% on average. Its competing phases and elements may have used any of our builds. Put on one zero, their energies agreed within 0.13 meV per atom in nine of ten, but about one magnetic run in fifty ended in another state."}, "notes": ["A learned potential took the relaxation's first steps, and DFT finished it. No distortion of lower symmetry was looked for, except any that an order of spins or orbitals brings, so the crystal may be unstable against one.", "The hull is built from a list of measured and predicted phases of these elements, in the same method. Most of those were relaxed by a learned potential and then loosely by DFT, which in a few left the potential's cell as it was.", "In our tests the cohesive energies of 22 transition metals missed by 0.4 eV per atom on average, and a compound carries its elements' errors in proportion.", "The states at the Fermi level are averaged over about 0.1 eV.", "The formation energy is relative to hcp Sc (ferromagnetic in r²SCAN, unlike the real metal; the moments lower that metal by about 40 meV per Sc atom), ferromagnetic fcc Co (lower in r²SCAN than its usual form) and fcc Cu.", "Our list of phases has no other structure of this formula, so none was compared.", "r²SCAN puts the magnetic metals Cr, Fe and Co too low in energy beside many of their compounds, so one that has been made can seem unstable, most of all where that element is among its competing phases. In our tests, the formation energies of CoSb, Co₂P, Zr₂Co, HfCo₂, FeGe, FeSi and Cr₃Si lay about 0.1 to 0.2 eV per atom above measured ones, but those of Pt's alloys with Cr or Fe (CrPt₃, FePt, FePt₃ and Fe₃Pt) lay about as far below.", "r²SCAN can give a metal moments that are too large, or that the real one lacks, and can choose the wrong order."], "values": {"formation_energy_eV_per_atom": -0.126, "energy_above_hull_meV_per_atom": 93, "cohesive_energy_eV_per_atom": 4.37, "band_gap_eV": 0.0, "states_at_fermi_level_per_eV_per_atom": 0.73, "unenhanced_sommerfeld_coefficient_mJ_per_K2_per_mol_of_atoms": 1.73, "density_g_per_cm3": 4.49, "volume_Å3_per_atom": 18.64, "magnetic_order": "ferrimagnetic", "kind_of_order_is_decided_in_this_method": true, "net_moment_μB_per_formula_unit": 1.08, "dimensions_of_bonding": 3, "is_polar": false, "nearest_neighbours_Å": {"Co–Co": 2.14, "Sc–Co": 2.47, "Sc–Cu": 3.14}, "neighbours": {"Sc": "4 Co (1 at 2.47, 2 at 2.75 and 1 at 3.13 Å), 1 Cu at 3.14 Å and 9 Sc (4 at 3.27, 4 at 3.28 and 1 at 3.48 Å)", "Co": "1 Co at 2.14 Å and 8 Sc (2 at 2.47, 4 at 2.75 and 2 at 3.13 Å)", "Cu": "12 Sc at 3.14 Å [icosahedron]"}, "lowest_mixture_of_other_formulas": [{"formula": "ScCo", "space_group": "Pm-3m", "share_of_atoms": 0.632, "formation_energy_eV_per_atom": -0.295, "structure_is_from": "the Materials Project"}, {"formula": "Sc", "share_of_atoms": 0.21}, {"formula": "Sc2Cu", "space_group": "Pnma", "share_of_atoms": 0.158, "formation_energy_eV_per_atom": -0.205, "structure_is_by_analogy": true}], "energy_above_that_mixture_meV_per_atom": 93}, "structure": {"cell": {"a": 8.914}, "sites": [["Sc", "24g", 0, 0.195, 0.2939], ["Co", "12e", 0.12, 0, 0.5], ["Cu", "2a", 0, 0, 0]], "relaxed_in": "r²SCAN", "before_relaxation": {"source": "a calculated one from the Alexandria database", "space_group": "Im-3", "cell": {"a": 8.926}, "sites": [["Sc", "24g", 0, 0.1963, 0.2941], ["Co", "12e", 0.1211, 0, 0.5], ["Cu", "2a", 0, 0, 0]]}}, "run_times": {"relaxation_and_ground_state": ["The learned potential PET-OMat, first guess at the structure, which DFT may not use (19 atoms): 10 s on 4 vCPUs (AMD EPYC).", "r²SCAN single point, 3 runs (19 atoms): from 13 s (5×5×5 k-mesh, light settings) to 28 s (5×5×5 k-mesh, spin-polarised, light settings) on 4 vCPUs (Intel Xeon), summing to 65 s.", "r²SCAN single point, 6 runs (spin-polarised): from 18 s (19 atoms, 6×6×6 k-mesh, light settings) to 2.2 min (38 atoms, 128 k-points) on 16 vCPUs, summing to 5.6 min.", "r²SCAN relaxation, 2 runs (spin-polarised, 5 steps): 39 s (19 atoms, 5×5×5 k-mesh) and 5.3 min (38 atoms, 128 k-points) on 16 vCPUs (Intel Xeon).", "r²SCAN single point, 2 runs (spin-polarised, light settings): 3.8 min (38 atoms, 108 k-points) and 7.7 min (19 atoms, 5×5×5 k-mesh) on 16 vCPUs (Intel Xeon).", "r²SCAN single point with band energies, 6 runs (19 atoms, 256 k-points, spin-polarised): from 27 s (bands at 61 k-points) to 63 s (bands at 48 k-points) on 16 vCPUs, summing to 4.3 min.", "Together these used 7.4 vCPU-hours."]}}